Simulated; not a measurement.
{"step": "Ru(EtCp)2* → Ru(EtCp)* + (EtCp)*", "abbreviations": {"EtCp": "ethylcyclopentadienyl, C7H9"}, "face": "Ru(0001)", "about": "Part of a network of reactions for the thermal atomic layer deposition of Ru on itself. The slab was cut from the crystal at rev-vdW-DF2's lattice (a = 2.711, c = 4.276 Å), and is 6.4 Å thick, with its lowest 50% of atoms held. In rev-vdW-DF2's tests of this slab with Cl, CO and an adatom, a finer k-mesh than the energies' moved an energy of adsorption by up to 0.01 eV (0.5%), a wider cell (where the site was the same) by 0.01 eV (0.6%), and more held layers by 0.07 eV (3.3%), where the percentages are of those energies' mean size.", "method": "Plane-wave PAW DFT in our DFT code. rev-vdW-DF2 made the structures and vibrations, from starts that learned potentials proposed, and r²SCAN+rVV10, optB88-vdW and RPBE are single points on those structures. optB88-vdW is close kin to rev-vdW-DF2, so their agreement shows little, and RPBE has no dispersion, so it binds large fragments too weakly. A star marks what is adsorbed. Each fragment is alone in its cell on a clean face, where a film that grows is crowded and rough. Energies are electronic, with no zero-point energy unless they say so. The slab is Ru100, with its lowest 50 atoms held, in a cell of 1.59 nm² by 27.5 Å, with a dipole correction. Its k-mesh is 2×2 shifted for structures and 3×3 shifted for energies, which are extrapolated from a Gaussian smearing of 0.2 eV. Each energy had a search for lower electronic states. rev-vdW-DF2's also tested for a magnet, and the other methods have spin only where it found one. Wavenumbers are with the slab held still, so by the reduced mass the stretch of a bond to one of its atoms is too low, by up to about half where that atom is much the lighter. Reactants and products are each at their lowest found, and apart, from runs that aren't among those timed here. For a metal complex that any cycle doses, a whole silane, H2, O2, O3 and N2O, that is only among the forms in which it lands from the gas. Free molecules and solids were relaxed in rev-vdW-DF2 too, in cells and meshes of their own, and each method has one cutoff for them and the slab. Atoms count as bonded within 1.22 times the sum of their covalent radii plus 0.1 Å, and hollows of different stacking aren't told apart.", "search": "The learned potential PET-MAD began 96 scans, and refined the lowest, which it also tried at 72 other places. Another learned potential climbed from 32 copies of the lowest tops. DFT tried 4 of the lowest paths, and a lower one may exist. Moves between sites and conformers are taken to be faster than the step. One calculator jumped between all these structures, which is the likely cause of any warning on its trajectory's energy. This is a second and harder search, whose top is given in place of the first one's.", "known_errors": ["Against 15 barriers of small molecules on Ru, Rh, Ir and NiAl, derived from measurements (three are those of functionals that match molecular beams, one of them RPBE), the mean absolute error was 0.41 eV (46% of the mean size) in rev-vdW-DF2, 0.50 (55%) in r²SCAN+rVV10, 0.35 (39%) in optB88-vdW and 0.16 (18%) in RPBE. On average rev-vdW-DF2 put the 7 from the gas 0.56 eV (77%) too low, the 5 splittings on the surface 0.29 eV (31%) too low and the 3 recombinations 0.28 eV (22%) too high. In rev-vdW-DF2, 29 differences between them of over 0.2 eV (0.87 on average) were 58% off, and 86% had the right sign. So rev-vdW-DF2 missed our pass mark (0.2 eV and 25%, with differences under 50% off and 85% right in sign). RPBE met it. Trends between faces are barely tested. No measured case had a halogen, a precursor or a large ligand, or was on Mo or a silicide.", "In all 26 whole reactions that were checked against tabulated enthalpies (of metal halides, carbonyls and RuO₄), all four methods put the way from the gaseous precursor to the film too far uphill, by a mean 1.6 to 1.9 eV a molecule (47% to 57% of the mean size). Their spread doesn't show this error, and how it's shared among the steps is unknown.", "A random 162 steps were searched again on PET-MAD alone, about three times as hard and from another seed. In rev-vdW-DF2 its top was over 0.1 eV lower (about 14% of a typical barrier) in 24, and that much higher in 11. Only 10 of the lower ones were converged saddles that lead to the products, and those were at most 0.5 eV lower.", "As a test of the program alone, VASP made r²SCAN+rVV10 single points on the same structures for 1099 steps of smaller fragments without spin. Its barriers differed from our DFT code's by a mean 0.004 eV (0.6% of their mean size), and by at most 0.03."], "outcome": "The top is a saddle that was converged on DFT's forces, with a negative curvature along its mode. DFT relaxations from its two sides gave the structures before and after it. Those could stop at 0.05 eV/Å, so either may be a shelf and no true minimum. The saddle's mode hardly changes the reacting Ru–C distance, so it's mainly another motion, such as a turn, a slide or an approach to the slab.", "top_above_the_reactants_eV": {"rev-vdW-DF2": 1.25, "r²SCAN+rVV10": 1.25, "optB88-vdW": 1.31, "RPBE": 1.61, "range": "0.36 eV, 27% of their mean size (0.06 eV without RPBE)"}, "top_above_the_free_molecule_eV": {"rev-vdW-DF2": -0.2, "r²SCAN+rVV10": -0.58, "optB88-vdW": -0.15, "RPBE": 2.18, "range": "2.76 eV, 355% of their mean size (0.43 eV without RPBE)", "signs": "differ, but only by RPBE's"}, "reaction_energy_eV": {"rev-vdW-DF2": -2.26, "r²SCAN+rVV10": -2.43, "optB88-vdW": -2.22, "RPBE": -1.53, "range": "0.90 eV, 43% of their mean size (0.21 eV without RPBE)", "signs": "agree"}, "rates": {"about": "By transition-state theory, at kT/h over the highest in free energy of the top and the two sides, with no tunnelling, diffusion or count of equivalent paths. Where two fragments meet, a constant is per site, and is to be multiplied by both coverages. The adsorbate's atoms vibrate harmonically on a rigid slab, with imaginary modes and those under 50 cm⁻¹ raised to that, which understates the entropy of what is loosely bound.", "°C": [200, 300, 400], "forward": {"rev-vdW-DF2_zero_point_change_to_the_top_eV": -0.13, "rev-vdW-DF2_prefactor_over_the_top_at_300_°C_per_s": "4.0e+12", "log10_rate_constant_per_s": {"rev-vdW-DF2": [0.6, 2.7, 4.2], "r²SCAN+rVV10": [0.6, 2.8, 4.3], "optB88-vdW": [0.0, 2.2, 3.8], "RPBE": [-3.2, -0.4, 1.6], "range": [3.8, 3.2, 2.7], "range_without_RPBE": [0.6, 0.6, 0.5]}}, "backward": {"rev-vdW-DF2_zero_point_change_to_the_top_eV": -0.08, "rev-vdW-DF2_prefactor_over_the_top_at_300_°C_per_s": "1.4e+12", "log10_rate_constant_per_s": {"rev-vdW-DF2": [-24.4, -18.0, -13.5], "r²SCAN+rVV10": [-26.1, -19.5, -14.8], "optB88-vdW": [-24.6, -18.1, -13.6], "RPBE": [-20.4, -14.7, -10.7], "range": [5.7, 4.8, 4.1], "range_without_RPBE": [1.7, 1.5, 1.3]}}, "from_the_gas": {"about": "Of an ideal gas that is trapped at every collision, and then either leaves or takes this step, on 15 sites a nm².", "collisions_per_site_and_s_at_10_Pa": [4800.0, 4300.0, 4000.0], "log10_chance_per_collision": {"rev-vdW-DF2": [-1.6, -2.1, -2.4], "r²SCAN+rVV10": [0.0, 0.0, -0.1], "optB88-vdW": [-2.1, -2.6, -2.8], "RPBE": [-27.0, -23.1, -20.3], "range": [27.0, 23.1, 20.2], "range_without_RPBE": [2.1, 2.6, 2.7]}}}, "in_rev-vdW-DF2": {"apart": {"Ru(EtCp)2*": "C to 1 Ru (×3); H to 1 Ru", "Ru(EtCp)*": "Ru to 3 Ru", "(EtCp)*": "H to 1 Ru; C to 1 Ru (×4)"}, "along_the_path": {"before": {"eV_against_the_top_on_the_structures_mesh": -1.27, "parting_Ru1–C28_Å": 2.22, "bonded": "C to 1 Ru (×3); H to 1 Ru"}, "top": {"eV_against_the_top_on_the_structures_mesh": 0.0, "parting_Ru1–C28_Å": 2.23, "bonded": "H to 1 Ru; C to 1 Ru (×4)"}, "after": {"eV_against_the_top_on_the_structures_mesh": -3.34, "parting_Ru1–C28_Å": 4.11, "bonded": "Ru to 3 Ru; H to 1 Ru; C to 1 Ru (×4)"}}, "at_the_top": {"bonds_to_the_slab_Å": {"H24–Ru(s)": [1.9], "C26–Ru(s)": [2.17], "C28–Ru(s)": [2.17], "C30–Ru(s)": [2.3], "C32–Ru(s)": [2.17]}, "own_bonds_Å": {"C2–C6": 1.52, "Ru1–C9": 2.14, "C6–C9": 1.5, "Ru1–C10": 2.13, "C9–C10": 1.45, "Ru1–C12": 2.14, "C10–C12": 1.43, "Ru1–C14": 2.13, "C12–C14": 1.44, "Ru1–C16": 2.15, "C9–C16": 1.44, "C14–C16": 1.43, "C18–C22": 1.52, "C22–H24": 1.16, "C22–C25": 1.5, "Ru1–C26": 2.27, "C25–C26": 1.46, "Ru1–C28": 2.23, "C26–C28": 1.5, "Ru1–H29": 1.99, "C28–H29": 1.14, "C28–C30": 1.46, "C25–C32": 1.45, "C30–C32": 1.47}, "bader_charge_e": -0.11, "bader_charges_e": {"Ru1": 0.54, "C2": 0.01, "C6": 0.06, "C9": -0.06, "C10": -0.09, "C12": -0.1, "C14": -0.09, "C16": -0.1, "C18": 0.02, "C22": 0.02, "C25": -0.07, "C26": -0.28, "C28": -0.28, "C30": -0.12, "C32": -0.12}, "work_function_eV": {"clean": 5.29, "with_it": 3.72}, "d_band_centre_of_the_bonded_atoms_when_clean_eV": -1.46, "largest_move_of_a_slab_atom_Å": 0.11, "wavenumbers_cm-1": "61i 30 36 42 51 64 79 93 106 118 125 156 179 219 227 239 257 303 344 366 398 409 429 445 457 487 549 553 572 584 606 616 642 675 725 754 755 798 813 815 818 846 857 872 882 907 954 962 965 1008 1023 1025 1034 1036 1045 1045 1052 1114 1148 1181 1183 1215 1240 1244 1249 1277 1293 1304 1338 1352 1353 1360 1362 1382 1400 1421 1430 1434 1439 1446 1490 2240 2552 2769 2884 2903 2909 2919 2930 2980 2984 2995 3017 3060 3080 3120 3126 3140 3151", "structure_Å": "Ru1 0.00 0.00 3.97; C2 -3.91 0.32 3.63; H3 -3.43 -0.47 3.04; H4 -4.34 -0.13 4.53; H5 -4.74 0.71 3.02; C6 -2.93 1.44 3.96; H7 -2.59 1.94 3.03; H8 -3.44 2.22 4.55; C9 -1.73 1.00 4.74; C10 -0.55 1.80 4.98; H11 -0.37 2.79 4.57; C12 0.35 1.05 5.80; H13 1.33 1.37 6.15; C14 -0.27 -0.23 6.07; H15 0.18 -1.04 6.65; C16 -1.55 -0.25 5.44; H17 -2.25 -1.08 5.46; C18 3.60 1.53 3.40; H19 3.01 1.34 4.31; H20 3.03 2.22 2.76; H21 4.54 2.03 3.67; C22 3.89 0.22 2.67; H23 4.50 -0.46 3.29; H24 4.70 0.49 1.88; C25 2.69 -0.54 2.19; C26 1.33 -0.01 2.13; H27 1.04 1.03 2.45; C28 0.39 -1.17 2.12; H29 -0.69 -1.11 2.47; C30 1.20 -2.38 2.15; H31 0.86 -3.32 2.58; C32 2.62 -1.98 2.17; H33 3.37 -2.60 2.66; Ru(s) 4.31 0.39 0.03; Ru(s) 1.54 0.41 0.01; Ru(s) 0.19 -1.98 0.11; Ru(s) 2.94 -2.00 0.02"}}, "notes": ["Ru(EtCp)2* is taken as it lands from the gas, with no full bond from its Ru to the slab. A form with one may be much lower, and may be the one in which it lands on another face.", "Whatever has over nine atoms other than H is in a wider cell than the rest. Each energy is taken against its own cell's clean slab.", "In RPBE the reactant lies above the free molecule at this structure, so that method's rates here mean little."], "run_times": ["a search for a fragment's poses with the learned potential PET-MAD (133 atoms): 3,676 s on 16 vCPUs (Intel Xeon 6975P-C).", "a search for a step's saddles with the learned potential PET-MAD (133 atoms): 11,623 s on 16 vCPUs (AMD EPYC 9755).", "rev-vdW-DF2 search for a saddle and its ends in our DFT code, with the learned potential PET-MAD choosing the steps, 2 runs (133 atoms): 2,269 to 10,648 s each on 16 vCPUs (AMD EPYC 9755).", "rev-vdW-DF2 relaxation of a slab in our DFT code (100 atoms): 82 s on 16 vCPUs (AMD EPYC).", "rev-vdW-DF2 single point on a slab in our DFT code, with a search for lower electronic states, 2 runs (100 atoms): 43 to 1,062 s each on 16 vCPUs (AMD EPYC).", "r²SCAN+rVV10 single point on a slab in our DFT code, with a search for lower electronic states, 2 runs (100 to 133 atoms): 330 to 1,073 s each on 16 vCPUs (AMD EPYC, Intel Xeon).", "optB88-vdW single point on a slab in our DFT code, with a search for lower electronic states, 2 runs (100 to 133 atoms): 94 to 124 s each on 16 vCPUs (AMD EPYC).", "RPBE single point on a slab in our DFT code, with a search for lower electronic states, 2 runs (100 to 133 atoms): 73 to 108 s each on 16 vCPUs (AMD EPYC).", "searches for saddles and their ends with a learned potential, and not DFT (133 atoms): 15 s on one shared H100.", "a run of our DFT code that needed more memory (133 atoms): 950 s on 16 vCPUs (AMD EPYC).", "rev-vdW-DF2 single point on a slab in our DFT code, with a search for lower electronic states (133 atoms): 517 s on 32 vCPUs (AMD EPYC).", "rev-vdW-DF2 force constants of an adsorbate by finite differences in our DFT code, 6 runs (133 atoms): 1,153 to 2,715 s each on 16 vCPUs (AMD EPYC, Intel Xeon)."]}